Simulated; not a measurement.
{"formula": "C18H16O4", "space_group": "P2_1", "property": "orbital make-up of the electronic states", "method": {"name": "r²SCAN+rVV10, with Löwdin's projections of the states", "program": "our DFT code", "known_error": "In our tests on 61 crystals, our DFT code and VASP agreed within 0.05 eV on a centre and 1 point on a share nine times in ten, but another choice of orbitals often changes a share by 10 to 60% of itself, and typically moves a centre by 0.1 eV, or by 0.3 for an early metal's d and 0.7 for a metal's p."}, "notes": ["Our DFT code projects the states on free atoms' orbitals, made orthogonal by Löwdin's method, and our own script averages over energy, so counts and shares are approximate.", "A shell's centre is the mean energy of the middle 80% of its filled states, over all its element's atoms, and its marks are the means around their 10% and 90% points. Its count includes its share of the bonds, so a formally empty shell has one too.", "What a shell has below the lowest energy that is counted, as in the 2s bands of N, O and F, is left out, so its count can be short.", "Energies are from the valence-band top, and states are counted down to −12 eV. A shell may have gaps between its marks, so its centre is a mean and needn't be a level. Weight in a distant band can pull a mark far out, and the centre too.", "The shares of the highest filled and the lowest empty state are means over any states that are degenerate with them. Those within 0.3 eV can differ, since a flatter band nearby can outweigh that state.", "The rest of the states lies in shells that aren't named, such as most elements' outer s, or in no orbital, as between the atoms.", "The remaining notes are on the crystal's structure and ground state.", "In a crystal of molecules, the gap in r²SCAN+rVV10 was typically 35 to 45% narrower than by G₀W₀ in our tests."], "caution": "The crystal's structure or ground state is in some doubt; see the notes after the results.", "values": {"filled_shells": {"C 2p": {"electrons_per_atom": 2.7, "centre_eV": -5.56, "lower_mark_eV": -9.6, "upper_mark_eV": -1.9}, "H 1s": {"electrons_per_atom": 0.7, "centre_eV": -6.2, "lower_mark_eV": -9.9, "upper_mark_eV": -3.5}, "O 2p": {"electrons_per_atom": 4.3, "centre_eV": -5.11, "lower_mark_eV": -8.7, "upper_mark_eV": -2.4}}, "shares_within_0.3_eV_of_the_valence_band_top_percent": {"C 2p": 97, "O 2p": 2, "the rest": 2}, "shares_within_0.3_eV_of_the_conduction_band_bottom_percent": {"C 2p": 88, "H 1s": 5, "O 2p": 3, "the rest": 4}, "shares_of_the_highest_filled_state_percent": {"C 2p": 97, "O 2p": 1, "the rest": 1}, "shares_of_the_lowest_empty_state_percent": {"C 2p": 89, "H 1s": 4, "O 2p": 3, "the rest": 4}}, "structure": {"cell": {"a": 8.22, "b": 6.021, "c": 14.049, "beta": 89.22}, "sites": [["C", "2a", -0.0203, 0, 0.0963], ["C", "2a", 0.1311, 0.9483, 0.4568], ["C", "2a", 0.1607, 0.9488, 0.553], ["C", "2a", 0.1192, 0.3179, 0.1508], ["C", "2a", 0.1739, 0.7296, 0.2969], ["C", "2a", 0.1874, 0.7696, 0.4017], ["C", "2a", 0.2452, 0.7724, 0.5973], ["C", "2a", 0.2752, 0.773, 0.696], ["C", "2a", 0.2699, 0.5925, 0.4426], ["C", "2a", 0.2594, 0.5111, 0.2837], ["C", "2a", 0.3008, 0.5874, 0.5415], ["C", "2a", 0.3541, 0.5981, 0.7382], ["C", "2a", 0.2816, 0.393, 0.1906], ["C", "2a", 0.3135, 0.4353, 0.3682], ["C", "2a", 0.3676, 0.128, 0.942], ["C", "2a", 0.4072, 0.4152, 0.6835], ["C", "2a", 0.3822, 0.4112, 0.5868], ["C", "2a", 0.3714, 0.5374, 0.1175], ["H", "2a", -0.0697, 0.0876, 0.0354], ["H", "2a", 0.0148, 0.8311, 0.0784], ["H", "2a", 0.1085, 0.5016, 0.8452], ["H", "2a", 0.0475, 0.7215, 0.2729], ["H", "2a", 0.0659, 0.0852, 0.4246], ["H", "2a", 0.1198, 0.0868, 0.5967], ["H", "2a", 0.2341, 0.9129, 0.7385], ["H", "2a", 0.2441, 0.0744, 0.9278], ["H", "2a", 0.2304, 0.8621, 0.2542], ["H", "2a", 0.3758, 0.603, 0.8142], ["H", "2a", 0.4, 0.0871, 1.0148], ["H", "2a", 0.3796, 0.2816, 0.3784], ["H", "2a", 0.3565, 0.2466, 0.2029], ["H", "2a", 0.4674, 0.276, 0.7171], ["H", "2a", 0.4236, 0.2705, 0.545], ["H", "2a", 0.3828, 0.3057, 0.9293], ["O", "2a", -0.0004, 0.4326, 0.1427], ["O", "2a", 0.1282, 0.1038, 0.1274], ["O", "2a", 0.3089, 0.665, 0.0626], ["O", "2a", 0.4687, 0.0035, 0.8764]], "relaxed_in": "r²SCAN+rVV10", "starting_structure": "a measured one from the Crystallography Open Database"}, "ground_state": {"method": "r²SCAN+rVV10", "program": "our DFT code", "energy_above_hull_meV_per_atom": 195, "magnetic_order": "none"}, "notes_on_the_results": {"notes": ["The remaining notes are on the crystal's structure and ground state.", "The crystal's relaxation moved far from the starting structure.", "Its volume ends 7% smaller and its cell's c ends 6% shorter than in the measured structure from which it began. The calculation leaves out thermal and zero-point expansion."]}, "run_times": {"this_property": ["Our DFT code, r²SCAN+rVV10 single point with density of states (76 atoms, 36 k-points, 252-point k-mesh for the density of states): 5.9 min on 16 vCPUs (Intel Xeon)."]}}